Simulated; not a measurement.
{"step": "SiH2Cl* → SiH2* + Cl*", "face": "Mo(110)", "about": "Part of a network of reactions for the thermal atomic layer deposition of Mo on itself. The slab was cut from the crystal at rev-vdW-DF2's lattice (a = 3.149 Å), and is 6.7 Å thick, with its lowest 50% of atoms held. In rev-vdW-DF2's tests of this slab with Cl, CO and an adatom, a finer k-mesh than the energies' moved an energy of adsorption by up to 0.03 eV (1.5%), a wider cell (where the site was the same) by 0.02 eV (0.8%), and more held layers by 0.02 eV (0.9%), where the percentages are of those energies' mean size. ", "method": "Plane-wave PAW DFT in our DFT code. rev-vdW-DF2 made the structures and vibrations, from starts that learned potentials proposed, and r²SCAN+rVV10, optB88-vdW and RPBE are single points on those structures. optB88-vdW is close kin to rev-vdW-DF2, so their agreement shows little, and RPBE has no dispersion, so it binds large fragments too weakly. A star marks what is adsorbed. Each fragment is alone in its cell on a clean face, where a film that grows is crowded and rough. Energies are electronic, with no zero-point energy unless they say so. The slab is Mo64, with its lowest 32 atoms held, in a cell of 1.12 nm² by 25 Å, with a dipole correction. Its k-mesh is 2×2 shifted for structures and 3×3 for energies, which are extrapolated from a Gaussian smearing of 0.2 eV. Each energy had a search for lower electronic states. rev-vdW-DF2's also tested for a magnet, and the other methods have spin only where it found one. Wavenumbers are with the slab held still, so by the reduced mass the stretch of a bond to one of its atoms is too low, by up to about half where that atom is much the lighter. Reactants and products are each at their lowest found, and apart, from runs that aren't among those timed here. Atoms count as bonded within 1.22 times the sum of their covalent radii plus 0.1 Å, and hollows of different stacking aren't told apart.", "search": "The learned potential PET-MAD began 18 scans and 40 guesses with the bonds half made, and refined the lowest, which it also tried at 24 other places. Another learned potential climbed from 32 copies of the lowest tops. DFT tried 2 of the lowest paths, and a lower one may exist. Moves between sites and conformers are taken to be faster than the step. One calculator jumped between all these structures, which is the likely cause of any warning on its trajectory's energy.", "known_errors": ["Against 15 barriers of small molecules on Ru, Rh, Ir and NiAl, derived from measurements (three are those of functionals that match molecular beams, one of them RPBE), the mean absolute error was 0.41 eV (46% of the mean size) in rev-vdW-DF2, 0.50 (55%) in r²SCAN+rVV10, 0.35 (39%) in optB88-vdW and 0.16 (18%) in RPBE. On average rev-vdW-DF2 put the 7 from the gas 0.56 eV (77%) too low, the 5 splittings on the surface 0.29 eV (31%) too low and the 3 recombinations 0.28 eV (22%) too high. In rev-vdW-DF2, 29 differences between them of over 0.2 eV (0.87 on average) were 58% off, and 86% had the right sign. So rev-vdW-DF2 missed our pass mark (0.2 eV and 25%, with differences under 50% off and 85% right in sign). RPBE met it. Trends between faces are barely tested. No measured case had a halogen, a precursor or a large ligand, or was on Mo or a silicide.", "A random 162 steps were searched again on PET-MAD alone, about three times as hard and from another seed. In rev-vdW-DF2 its top was over 0.1 eV lower (about 14% of a typical barrier) in 24, and that much higher in 11. Only 10 of the lower ones were converged saddles that lead to the products, and those were at most 0.5 eV lower.", "As a test of the program alone, VASP made r²SCAN+rVV10 single points on the same structures for 1099 steps of smaller fragments without spin. Its barriers differed from our DFT code's by a mean 0.004 eV (0.6% of their mean size), and by at most 0.03."], "outcome": "The top is a saddle that was converged on DFT's forces, with a negative curvature along its mode. DFT relaxations from its two sides gave the structures before and after it. Those could stop at 0.05 eV/Å, so either may be a shelf and no true minimum. The saddle's mode hardly changes the reacting Si–Cl distance, so it's mainly another motion, such as a turn, a slide or an approach to the slab.", "top_above_the_reactants_eV": {"rev-vdW-DF2": 0.46, "r²SCAN+rVV10": 0.52, "optB88-vdW": 0.4, "RPBE": 0.49, "range": "0.12 eV, 26% of their mean size (0.12 eV without RPBE)"}, "reaction_energy_eV": {"rev-vdW-DF2": -0.98, "r²SCAN+rVV10": -1.05, "optB88-vdW": -1.0, "RPBE": -0.71, "range": "0.34 eV, 36% of their mean size (0.07 eV without RPBE)", "signs": "agree"}, "rates": {"about": "By transition-state theory, at kT/h over the highest in free energy of the top and the two sides, with no tunnelling, diffusion or count of equivalent paths. Where two fragments meet, a constant is per site, and is to be multiplied by both coverages. The adsorbate's atoms vibrate harmonically on a rigid slab, with imaginary modes and those under 50 cm⁻¹ raised to that, which understates the entropy of what is loosely bound.", "°C": [200, 300, 400], "forward": {"rev-vdW-DF2_zero_point_change_to_the_top_eV": 0.04, "rev-vdW-DF2_prefactor_over_the_top_at_300_°C_per_s": "2.2e+12", "log10_rate_constant_per_s": {"rev-vdW-DF2": [7.0, 7.9, 8.6], "r²SCAN+rVV10": [6.3, 7.4, 8.1], "optB88-vdW": [7.7, 8.5, 9.0], "RPBE": [6.7, 7.7, 8.4], "range": [1.4, 1.1, 0.9], "range_without_RPBE": [1.4, 1.1, 0.9]}}, "backward": {"rev-vdW-DF2_zero_point_change_to_the_top_eV": 0.01, "rev-vdW-DF2_prefactor_over_the_top_at_300_°C_per_s": "4.3e+12", "log10_rate_constant_per_s": {"rev-vdW-DF2": [-2.8, -0.1, 1.8], "r²SCAN+rVV10": [-4.2, -1.3, 0.8], "optB88-vdW": [-2.3, 0.3, 2.1], "RPBE": [-0.3, 2.0, 3.6], "range": [3.9, 3.3, 2.8], "range_without_RPBE": [1.9, 1.6, 1.3]}}}, "in_rev-vdW-DF2": {"apart": {"SiH2Cl*": "Si to 3 Mo; H to 1 Mo (×2)", "Cl*": "Cl to 3 Mo", "SiH2*": "Si to 4 Mo; H to 1 Mo"}, "along_the_path": {"before": {"eV_against_the_top_on_the_structures_mesh": -0.46, "parting_Si1–Cl4_Å": 2.06, "bonded": "Si to 3 Mo; H to 1 Mo (×2)"}, "top": {"eV_against_the_top_on_the_structures_mesh": 0.0, "parting_Si1–Cl4_Å": 2.12, "bonded": "Si to 3 Mo; H to 1 Mo"}, "after": {"eV_against_the_top_on_the_structures_mesh": -1.48, "parting_Si1–Cl4_Å": 3.89, "bonded": "Si to 4 Mo; H to 1 Mo; Cl to 3 Mo"}}, "at_the_top": {"bonds_to_the_slab_Å": {"Si1–Mo(s)": [2.55, 2.6, 2.71], "H2–Mo(s)": [1.9]}, "own_bonds_Å": {"Si1–H2": 1.65, "Si1–H3": 1.51, "Si1–Cl4": 2.12}, "bader_charge_e": -0.48, "bader_charges_e": {"Si1": 1.45, "H2": -0.58, "H3": -0.62, "Cl4": -0.73}, "work_function_eV": {"clean": 4.84, "with_it": 5.0}, "d_band_centre_of_the_bonded_atoms_when_clean_eV": -0.21, "largest_move_of_a_slab_atom_Å": 0.06, "wavenumbers_cm-1": "85i 47 93 172 220 401 456 527 672 1218 1394 2055", "structure_Å": "Si1 0.00 0.00 2.03; H2 -0.10 -1.64 1.94; H3 1.28 0.20 2.81; Cl4 -1.50 0.51 3.44; Mo(s) 1.49 1.05 0.03; Mo(s) -0.34 -1.56 0.05; Mo(s) -1.27 1.09 0.03"}}, "run_times": ["a search for a fragment's poses with the learned potential PET-MAD (68 atoms): 88 s on 16 vCPUs (AMD EPYC).", "a search for a step's saddles with the learned potential PET-MAD (68 atoms): 848 s on 16 vCPUs (AMD EPYC).", "rev-vdW-DF2 search for a saddle and its ends in our DFT code, with the learned potential PET-MAD choosing the steps, 2 runs (68 atoms): 364 to 1,789 s each on 16 vCPUs (AMD EPYC).", "rev-vdW-DF2 relaxation of a slab in our DFT code (64 atoms): 29 s on 16 vCPUs (AMD EPYC).", "rev-vdW-DF2 single point on a slab in our DFT code, with a search for lower electronic states, 3 runs (64 to 68 atoms): 20 to 281 s each on 16 vCPUs (AMD EPYC).", "r²SCAN+rVV10 single point on a slab in our DFT code, with a search for lower electronic states, 2 runs (64 to 68 atoms): 116 to 166 s each on 16 vCPUs (AMD EPYC).", "optB88-vdW single point on a slab in our DFT code, with a search for lower electronic states, 2 runs (64 to 68 atoms): 41 to 42 s each on 16 vCPUs (AMD EPYC).", "RPBE single point on a slab in our DFT code, with a search for lower electronic states, 2 runs (64 to 68 atoms): 37 to 45 s each on 16 vCPUs (AMD EPYC).", "searches for saddles and their ends with a learned potential, and not DFT (68 atoms): 36 s on one shared H100.", "rev-vdW-DF2 force constants of an adsorbate by finite differences in our DFT code (68 atoms): 275 s on 16 vCPUs (AMD EPYC)."]}